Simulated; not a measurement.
{"formula": "Cs2SeI6", "space_group": "Fm-3m", "property": "refractive index and optical absorption", "method": {"name": "r²SCAN+rVV10 by independent particles, moved to HSE06's gap, without excitons, local fields, phonons or spin–orbit coupling", "program": "dft", "known_error": "In our tests on 54 crystals with direct gaps over 1.2 eV, it missed the refractive index measured below the gap by 3% on average, while Abbe numbers were about a quarter too high, and absorption near the edge was often only half the measured."}, "notes": ["The onsets share the error of HSE06's gap. In our tests on 150 semiconductors to which it gave 1 to 4 eV, HSE06 missed the measured gap by 0.3 eV on average, and was up to about 1 eV too narrow in ionic ones.", "The remaining notes are on the crystal's structure and ground state.", "With spin–orbit coupling a gap in r²SCAN+rVV10 is usually too narrow, so it needn't be nearer the real one than the gap without."], "caution": "Some of these results are doubtful; see the notes after them.", "structure": {"cell": {"a": 11.453}, "sites": [["Cs", "8c", 0.25, 0.25, 0.25], ["Se", "4a", 0, 0, 0], ["I", "24e", 0.2464, 0, 0]], "relaxed_in": "r²SCAN+rVV10", "starting_structure": "a calculated one, made by putting other elements into a structure from the Materials Project or the Crystallography Open Database and relaxing it with the learned potential PET-OMat"}, "values": {"refractive_index_at_long_wavelengths": 2.71, "electronic_permittivity": 7.37, "refractive_index_at_589_nm": 3.48, "abbe_number": null, "onset_of_direct_absorption_at_1_per_μm_eV": 1.66, "onset_above_band_gap_eV": 0.29, "onset_of_direct_absorption_at_10_per_μm_eV": 1.93, "direct_absorption_at_589_nm_per_μm": 13, "efficiency_of_an_ideal_solar_cell_0.5_μm_thick_by_direct_absorption_percent": 23.0}, "ground_state": {"method": "r²SCAN+rVV10", "program": "dft", "energy_above_hull_meV_per_atom": 0, "magnetic_order": "none"}, "notes_on_the_results": {"notes": ["Every transition is moved up by 0.46 eV, which makes the least direct gap 1.66 eV, as in HSE06. The band gap in HSE06 is 1.37 eV, and without phonons nothing is absorbed between the two.", "The transition across r²SCAN+rVV10's least direct gap, at L, is allowed: its Kane energy 2|p|²/m is 2.47 eV, as a mean over polarisations. That is summed over the 2 transitions within about 0.03 eV of the lowest.", "Up to 9 eV, the mean ε₂, smoothed by 0.1 eV, has peaks of 18 at 3.1 eV and 6.4 at 7.2 eV.", "Light of 589 nm lies above the direct gap, so the index there is the real part of a complex one, which we haven't tested and which can change fast with the wavelength. The index rises by 0.1396 from 656 to 486 nm, for an Abbe number of 17.8, which doesn't count, since the crystal absorbs at or near those wavelengths.", "Sunlight (AM1.5G) offers 34.1 mA/cm² above the band gap of 1.37 eV, of which a film 500 nm thick on a mirror, with no reflection at its front, absorbs 23.5 by direct transitions. With only the radiative loss of a perfect absorber with that gap, a film's efficiency would be 23.0%.", "Spin–orbit coupling, which is left out, narrows the least direct gap by 0.28 eV, and may move the onsets by as much.", "The remaining notes are on the crystal's structure and ground state.", "At its size, the gap in r²SCAN+rVV10 is typically 20 to 40% too narrow, by our tests, and can be under half the real one."]}, "run_times": {"this_property": ["HSE06 single point (9 atoms, 4×4×4 k-mesh): 39 s on 16 vCPUs (Intel Xeon).", "r²SCAN+rVV10 single point with independent-particle optics (9 atoms, 5×5×5 k-mesh, 131 bands, k·p interpolation between the k-points): 29 s on 4 vCPUs (Intel Xeon).", "r²SCAN+rVV10 single point with independent-particle optics (9 atoms, 5×5×5 k-mesh, 1 k-point for the optics, 17 empty bands): 28 s on 4 vCPUs (Intel Xeon).", "Together these used 14 vCPU-minutes."]}}